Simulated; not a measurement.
{"formula": "NiTiAsO6", "space_group": "P-31c", "property": "orbital make-up of the electronic states", "method": {"name": "r²SCAN+U (U = 2.4 eV on Ni and 1.4 eV on Ti), with Löwdin's projections of the states", "program": "our DFT code", "known_error": "In our tests on eleven compounds of Cr to Ni, VASP's U, which acts on other orbitals than our DFT code's, gave the d states 1 to 9 points more of the valence edge, in one made the lowest empty state another band's, and moved the d states' centre up by up to 0.4 eV and the anion's p down by up to 0.6 in the five where those were compared, while another choice of orbitals often changes a share by 10 to 60% of itself."}, "notes": ["Our DFT code projects the states on free atoms' orbitals, made orthogonal by Löwdin's method, and our own script averages over energy, so counts and shares are approximate.", "A shell's centre is the mean energy of the middle 80% of its filled states, over all its element's atoms, and its marks are the means around their 10% and 90% points. Its count includes its share of the bonds, so a formally empty shell has one too.", "What a shell has below the lowest energy that is counted, as in the 2s bands of N, O and F, is left out, so its count can be short.", "Energies are from the valence-band top, and states are counted down to −12 eV, or −17 for As 4s. A shell may have gaps between its marks, so its centre is a mean and needn't be a level. Weight in a distant band can pull a mark far out, and the centre too.", "The U lowers the filled states of the shell that it acts on and raises the empty ones, so these figures depend on its size.", "The shares of the highest filled and the lowest empty state are means over any states that are degenerate with them. Those within 0.3 eV can differ, since a flatter band nearby can outweigh that state.", "The rest of the states lies in shells that aren't named, such as most elements' outer s, or in no orbital, as between the atoms. Most metals' empty p shells aren't projected on, so their neighbours' counts and shares take in part of that weight.", "The remaining notes are on the crystal's structure and ground state.", "In our tests on oxides, the gap in r²SCAN with a U missed measured ones by 0.5 eV on average, and was about as often too wide as too narrow.", "r²SCAN+U can choose the wrong magnetic order, or give one to a crystal that really has none."], "caution": "The crystal's structure or ground state is in some doubt; see the notes after the results.", "structure": {"cell": {"a": 4.959, "c": 8.515}, "sites": [["Ni", "2b", 0, 0, 0], ["Ti", "2c", "1/3", "2/3", 0.25], ["As", "2d", "2/3", "1/3", 0.25], ["O", "12i", 0.0194, 0.3619, 0.6326]], "relaxed_in": "r²SCAN+U (U = 2.4 eV on Ni and 1.4 eV on Ti)", "starting_structure": "a calculated one from the Alexandria database"}, "values": {"filled_shells": {"Ni 3d": {"electrons_per_atom": 8.1, "centre_eV": -2.74, "lower_mark_eV": -5.2, "upper_mark_eV": -1.0}, "Ti 3d": {"electrons_per_atom": 1.8, "centre_eV": -3.39, "lower_mark_eV": -6.1, "upper_mark_eV": -1.1}, "As 4s": {"electrons_per_atom": 0.6, "centre_eV": -9.45, "lower_mark_eV": -9.7, "upper_mark_eV": -7.3}, "As 4p": {"electrons_per_atom": 1.1, "centre_eV": -5.76, "lower_mark_eV": -6.5, "upper_mark_eV": -3.6}, "O 2p": {"electrons_per_atom": 4.9, "centre_eV": -2.96, "lower_mark_eV": -6.1, "upper_mark_eV": -0.8}}, "shares_within_0.3_eV_of_the_valence_band_top_percent": {"O 2p": 81, "Ni 3d": 16, "Ti 3d": 2, "the rest": 1}, "shares_within_0.3_eV_of_the_conduction_band_bottom_percent": {"O 2p": 89, "Ni 3d": 7, "Ti 3d": 3, "the rest": 2}, "shares_of_the_highest_filled_state_percent": {"O 2p": 79, "Ni 3d": 19, "Ti 3d": 1, "the rest": 1}, "shares_of_the_lowest_empty_state_percent": {"O 2p": 87, "Ni 3d": 6, "Ti 3d": 4, "the rest": 2}}, "ground_state": {"method": "r²SCAN+U", "program": "our DFT code", "energy_above_hull_meV_per_atom": 169, "magnetic_order": "antiferromagnetic", "kind_of_order_is_decided_in_this_method": false}, "notes_on_the_results": {"notes": ["The remaining notes are on the crystal's structure and ground state.", "The magnetic order is undecided, since the runs disagree on how the lowest states rank.", "In its magnetic order, a distortion strains the crystal by up to 2.2% and shifts atoms by up to 0.07 Å, which is averaged out in the structure that is given.", "The electrons with a U may settle in several states, and this is the lowest that a search found in this cell."]}, "run_times": {"this_property": ["Our DFT code, r²SCAN+U single point with density of states (36 atoms, 96 k-points, 539-point k-mesh for the density of states, spin-polarised): 6.2 min on 16 vCPUs (AMD EPYC)."]}}